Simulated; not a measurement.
{"formula": "Ni5RuZn6", "space_group": "Cmmm", "property": "Bader charges", "method": {"name": "r²SCAN, with Bader's analysis of the density", "program": "our DFT code", "known_error": "In our tests on over 100 crystals, our DFT code's and VASP's mean charges of an element differed by 0.01 e in the median, and by about 0.3 e at most, in perchlorates, where our DFT code's match a calculation with all the electrons."}, "notes": ["A Bader charge is not an oxidation state: in a salt it's usually smaller, and in an alloy it also counts how the atoms share the space.", "Our own script averages the atoms' charges, and gives any maximum of the density on a bond between two like atoms of a non-metal or metalloid to those atoms.", "Electrons between the atoms, as in an electride, count as an atom's unless the density has a maximum there."], "structure": {"cell": {"a": 4.037, "b": 12.096, "c": 5.836}, "sites": [["Ni", "2a", 0, 0, 0], ["Ni", "4i", 0, 0.3327, 0], ["Ni", "4j", 0, 0.3329, 0.5], ["Ru", "2d", 0, 0, 0.5], ["Zn", "4l", 0, 0.5, 0.2413], ["Zn", "8n", 0, 0.1694, 0.2468]], "relaxed_in": "r²SCAN", "starting_structure": "a calculated one from the Alexandria database"}, "values": {"mean_charges_e": {"Ni": -0.21, "Ru": -0.49, "Zn": 0.25}, "mean_basin_volumes_Å3": {"Ni": 12.1, "Ru": 16.0, "Zn": 11.0}}, "ground_state": {"method": "r²SCAN", "program": "our DFT code", "energy_above_hull_meV_per_atom": 23, "magnetic_order": "none"}, "run_times": {"this_property": ["Our DFT code, r²SCAN single point with Bader charges (12 atoms, 576 k-points): 46 s on 4 vCPUs (AMD EPYC)."]}}